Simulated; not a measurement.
{"formula": "Y6TeSe2S3", "space_group": "C2/m", "property": "optical response and colour of a metal", "method": {"name": "r²SCAN", "program": "dft", "known_error": "In our tests on 21 metals, its reflectance near 633 nm missed the measured one by 4 percentage points in the median, but by 19 to 28 in copper, TiN and AuAl₂, and in an earlier test by 38 in VN."}, "notes": ["The spectrum is that of independent particles, without local fields or spin–orbit coupling. The free electrons' damping isn't calculated, but taken as 0.1 eV. The transitions between bands are smeared by 0.1 eV, and their lifetimes, which would smooth peaks and dips, are left out.", "A reflectance is a flat surface's at normal incidence, and the colour is that of its mirror reflection in daylight. They and ε are means over polarisations. The film is free-standing and has that mean ε, and the sunlight is AM1.5G. The sphere is far smaller than the wavelength, and a value for a range is a mean over photon energy.", "The lowest plasmon is taken as the first energy at which ε₁ rises through zero with an ε₂ under 2, or under 5 if that zero is sharp. The strongest peak of energy loss can lie far higher. Over 8 eV ε₁ often grazes zero, so the plasmon can be many eV wide, and another zero could have counted. Its energy hasn't been tested against measurement."], "structure": {"cell": {"a": 17.717, "b": 4.014, "c": 8.166, "beta": 104.39}, "sites": [["Y", "4i", 0.1605, 0, 0.5974], ["Y", "4i", 0.1779, 0, 0.0687], ["Y", "4i", 0.4944, 0, 0.2795], ["Te", "2a", 0, 0, 0], ["Se", "4i", 0.3322, 0, 0.6665], ["S", "2c", 0, 0, 0.5], ["S", "4i", 0.3354, 0, 0.17]], "relaxed_in": "r²SCAN", "starting_structure": "a calculated one from the Alexandria database"}, "values": {"unscreened_plasma_energy_of_free_electrons_eV": 3.22, "least_unscreened_plasma_energy_over_polarisations_eV": 1.94, "polarisation_of_plasmon_and_onset": "in the direction in which the crystal conducts best", "lowest_plasmon_eV": 17.08, "interband_onset_eV": null, "reflectance_percent": {"450 nm": 28, "550 nm": 53, "633 nm": 62, "650 nm": 63}, "permittivity_at_633_nm": {"ε1": -6.4, "ε2": 10}, "interband_ε2": {"0.5 eV": 77, "0.75 eV": 37, "1 eV": 13, "1.25 eV": 9.9, "1.5 eV": 13, "2 eV": 9.2, "3 eV": 2.8, "5 eV": 6.5}, "plasmonic_quality_−ε1/ε2_at_633_nm": 0.63, "colour_CIELAB": {"L*": 78, "a*": -1, "b*": 28, "C*": 28}, "sunlight_absorbed_by_an_opaque_piece_percent": 43, "daylight_through_a_10_nm_film_percent": 51, "width_of_hyperbolic_range_eV": 0.72, "absorption_of_a_small_sphere_in_water_um2_per_um3": {"400 to 700 nm": 40, "700 to 1350 nm": 6.4}, "mean_interband_ε2_from_800_to_2500_nm": 26}, "ground_state": {"method": "r²SCAN", "program": "dft", "energy_above_hull_meV_per_atom": 26, "magnetic_order": "none"}, "notes_on_the_results": {"notes": ["The free electrons' plasma energy is 3.22 eV (3.7 along b, 3.7 at 48° from a and 1.9 at 33° from c). The plasmon is given for light polarised in the direction in which the crystal conducts best. That polarisation's ε₁ first rises through zero at 2.75 eV, but with an ε₂ of 2.3 that is too damped to count as a plasmon. With such a loss a zero counts only if its width is under a fifth of its energy, and this one's width is 0.82 eV. The lowest zero that is sharp, or has little loss, is the plasmon at 17.08 eV.", "Up to 8 eV, the mean ε₂ of the transitions between bands has local peaks of 79 at 0.4 eV and 17 at 1.7 eV. For light polarised in the direction in which the crystal conducts best, the ε₂ of the transitions between bands is already over 1 at 0.3 eV, the lowest energy that is looked at, so no onset is given. A clear window, in which it stays under 1 just above the plasmon, is looked for only where the plasmon lies under 5 eV.", "Between 0.5 and 5 eV, a small sphere of it in water absorbs with its most prominent peak at 2.40 eV, where its cross-section for each volume is 54 μm² per μm³ and ε is −2.1 + 3.1i for the polarisation that absorbs most. The sphere's plasmon needs ε₁ near −3.5 and a small ε₂.", "From 0.75 eV to 1.47 eV the crystal is hyperbolic: ε₁ is negative for one polarisation and positive for another, and in both larger in size than ε₂. The loss matters least at 1.20 eV, where ε is −22 + 11i at 50° from a and 23 + 9.1i at 36° from c. Its lower end is set by the positive ε₁, and just beyond it ε is 7.1 + 7.3i at 35° from c. Its upper end is set by the positive ε₁, and just beyond it ε is 25 + 25i at 36° from c."]}, "run_times": {"this_property": ["r²SCAN single point with independent-particle optics (12 atoms, 240 k-points, 120-point k-mesh for the optics, 176 bands, k·p interpolation between the k-points): 48 s on 16 vCPUs (AMD EPYC)."]}}